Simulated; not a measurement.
{"formula": "Ni5CuGa3", "space_group": "P6_3/mcm", "property": "relaxed structure and formation energy", "method": {"name": "r²SCAN", "program": "dft", "known_error": "On alloys and other crystals with few anions or none in our tests, it missed measured formation enthalpies by 0.05 eV per atom and volumes by 1.5% on average. Its competing phases and elements may have used any of our builds. Put on one zero, their energies agreed within 0.13 meV per atom in nine of ten, but about one magnetic run in fifty ended in another state."}, "notes": ["A learned potential took the relaxation's first steps, and DFT finished it. No distortion of lower symmetry was looked for, except any that an order of spins or orbitals brings, so the crystal may be unstable against one.", "The hull is built from a list of measured and predicted phases of these elements, in the same method. Most of those were relaxed by a learned potential and then loosely by DFT, which in a few left the potential's cell as it was.", "In our tests the cohesive energies of 22 transition metals missed by 0.4 eV per atom on average, and a compound carries its elements' errors in proportion.", "The states at the Fermi level are averaged over about 0.1 eV.", "A label such as Ni1 counts that element's sites, in the structure's order.", "The formation energy is relative to ferromagnetic fcc Ni, fcc Cu and α-Ga.", "Our list of phases has no other structure of this formula, so none was compared."], "structure": {"cell": {"a": 6.973, "c": 4.96}, "sites": [["Ni", "4d", "1/3", "2/3", 0], ["Ni", "6g", 0.3143, 0, 0.25], ["Cu", "2b", 0, 0, 0], ["Ga", "6g", 0.646, 0, 0.25]], "relaxed_in": "r²SCAN", "before_relaxation": {"source": "a calculated one from the Alexandria database", "space_group": "P6_3/mcm", "cell": {"a": 7.054, "c": 5.042}, "sites": [["Ni", "4d", "1/3", "2/3", 0], ["Ni", "6g", 0.316, 0, 0.25], ["Cu", "2b", 0, 0, 0], ["Ga", "6g", 0.6477, 0, 0.25]]}}, "values": {"formation_energy_eV_per_atom": -0.287, "energy_above_hull_meV_per_atom": 35, "cohesive_energy_eV_per_atom": 4.25, "band_gap_eV": 0.0, "states_at_fermi_level_per_eV_per_atom": 0.48, "unenhanced_sommerfeld_coefficient_mJ_per_K2_per_mol_of_atoms": 1.12, "density_g_per_cm3": 9.0, "volume_Å3_per_atom": 11.6, "magnetic_order": "none", "dimensions_of_bonding": 3, "is_polar": false, "nearest_neighbours_Å": {"Ni–Ga": 2.31, "Cu–Cu": 2.48, "Ni–Ni": 2.48}, "neighbours": {"Ni1": "8 Ni (2 at 2.48 and 6 at 2.70 Å) and 6 Ga at 2.57 Å", "Ni2": "5 Ga (1 at 2.31, 2 at 2.34 and 2 at 2.50 Å), 2 Cu at 2.52 Å and 4 Ni at 2.70 Å", "Cu": "2 Cu at 2.48 Å, 6 Ni at 2.52 Å and 6 Ga at 2.76 Å", "Ga": "9 Ni at 2.31 to 2.57 Å and 2 Cu at 2.76 Å"}, "shortest_distances_of_other_pairs_Å": {"Ga–Ga": 3.21}, "lowest_mixture_of_other_formulas": [{"formula": "Ni2CuGa", "space_group": "I4/mmm", "share_of_atoms": 0.444, "formation_energy_eV_per_atom": -0.26, "structure_is_from": "our own calculations"}, {"formula": "Ni13Ga9", "space_group": "C2/m", "share_of_atoms": 0.407, "formation_energy_eV_per_atom": -0.376, "structure_is_from": "the Materials Project"}, {"formula": "Ni5Ga3", "space_group": "Cmmm", "share_of_atoms": 0.148, "formation_energy_eV_per_atom": -0.359, "structure_is_from": "the Materials Project"}], "energy_above_that_mixture_meV_per_atom": 35}, "notes_on_the_results": {"notes": ["The relaxed crystal is itself among the listed phases, one from Alexandria.", "No lower state came from starting with parallel or opposed spins."]}, "run_times": {"relaxation_and_ground_state": ["The learned potential PET-OMat, first guess at the structure, which DFT may not use (18 atoms): 7 s on 4 vCPUs (Intel Xeon).", "r²SCAN single point, 9 runs (18 atoms): from 16 s (175 k-points, light settings) to 55 s (175 k-points, spin-polarised, light settings) on 4 vCPUs (Intel Xeon), summing to 5.2 min.", "r²SCAN single point, 3 runs (spin-polarised, light settings): from 16 s (18 atoms, 175 k-points) to 73 s (36 atoms, 100 k-points) on 16 vCPUs (Intel Xeon), summing to 2.2 min.", "r²SCAN relaxation (18 atoms, 216 k-points, 6 steps): 23 s on 16 vCPUs (Intel Xeon).", "r²SCAN single point with band energies (18 atoms, 288 k-points, bands at 116 k-points): 15 s on 16 vCPUs (Intel Xeon).", "Together these used 66 vCPU-minutes."]}}